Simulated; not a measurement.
{"title": "Pt dissolved in CoSi₂", "series": ["Guests in CoSi₂, between the sites", "Guests in CoSi₂, on the Co site", "Guests in CoSi₂, on the Si site", "Pt in silicides, between the sites", "Pt in silicides, on a metal's site", "Pt in silicides, on a non-metal's site"], "method": "Plane-wave PAW DFT in our DFT code, in a neutral periodic cell of the ideal crystal, of fixed size, at 0 K, with no zero-point energy or spin–orbit coupling. The learned potential PET-OMat-S 1.0 proposed starting structures, and gives none of the values. r²SCAN relaxed them with quicker settings: a 2×2×2 k-mesh, a smearing of 0.2 eV, coarser grids, larger cores for a host's late metals, and plane waves that fade out around 390 eV. r²SCAN's energies are single points at those structures, on a 5×5×5 mesh (interpolated from a coarser one) with that cutoff at 570 eV and a search for lower electronic and magnetic states, and are extrapolated from a smearing of 0.1 eV to none. PBEsol, RPBE and optB86b-vdW gave single points on the coarse mesh, with spin only where r²SCAN has moments and with those structures stretched to each one's own lattice, and take r²SCAN's correction for the mesh.", "definitions": "A solution energy is that of putting one guest atom in the crystal, and is positive where that costs energy. The guest comes from face-centred cubic Pt. A removed host atom goes to a reservoir at either of two limits. Each is where the host meets that pure element (hexagonal close-packed Co; diamond-cubic Si) or, if that comes first, where the other element's vacancies cost nothing. Each method has its own limits, which are named as in r²SCAN. These are outer bounds, which ignore antisites, the host's other compounds and any that the guest would form. A relaxation volume is by how much the defect would swell a free crystal, from the cell's pressure. The strain energy is roughly what that swelling would take off the solution energy, and hasn't been taken off. A route's highest saddle includes the making of any vacancy, and so is its activation energy in equilibrium, along its easiest direction. Routes and sites that aren't listed aren't compared, and may be lower.", "known_errors": "These solution energies haven't been checked against measurements. Interstitials' barriers in compounds haven't been checked against measurements. In compounds, activation energies were on average 51% off the measured ones, and 9 of 10 were too high. That misses our mark for the values. In tests, a final mesh 1.6 times as dense moved 9 solution energies by 0.03 eV on average (0.9% of their size, and 0.06 eV at most). Cells of twice the size moved 15 solution energies by 0.05 eV on average (1.4% of their size, and 0.19 eV at most). VASP in our DFT code's place moved 9 solution energies by 0.01 eV on average (0.3% of their size, and 0.03 eV at most).", "doubts": ["Some of these results are doubtful; see the notes after them."], "host": {"name": "CoSi₂", "structure": "fluorite", "space_group": "Fm-3m (225)", "r²SCAN lattice constants, Å": [5.316, 5.316, 5.316], "r²SCAN bulk modulus, GPa": 197, "supercell": "192 sites, at least 15.04 Å from their images", "formation energy, eV per atom": {"r²SCAN": -0.41, "PBEsol": -0.58, "RPBE": -0.41, "optB86b-vdW": -0.45}, "r²SCAN mean Bader charges, e": {"Co": -1.16, "Si": 0.58}, "r²SCAN chemical potentials, in eV from the pure elements'": {"Co-rich": {"Co": 0.0, "Si": -0.62}, "Si-rich": {"Co": -1.23, "Si": 0.0}}}, "sites": {"on the Co site": {"solution energy, eV": {"against pure Co": {"r²SCAN": -0.19, "PBEsol": 0.18, "RPBE": -0.01, "optB86b-vdW": 0.17}, "Co-rich": {"r²SCAN": -0.19, "PBEsol": 0.18, "RPBE": -0.01, "optB86b-vdW": 0.17}, "Si-rich": {"r²SCAN": -1.42, "PBEsol": -1.55, "RPBE": -1.25, "optB86b-vdW": -1.17}}, "agreement": "r²SCAN, PBEsol, RPBE and optB86b-vdW put its value against pure Co from -0.19 to 0.18 eV, a spread of 195% of r²SCAN's value, and differ on its sign.", "in r²SCAN": {"guest's nearest atoms' distances, Å": {"Si": [2.45, 2.45, 2.45, 2.45, 2.45, 2.46, 2.46, 2.46]}, "guest's Bader charge, e": -2.41, "guest's Bader volume, Å³": 23.4, "guest's moment, μB": 0.0, "relaxation volume, Å³": 9.0, "those distances in the perfect crystal, Å": {"Si": [2.3, 2.3, 2.3, 2.3, 2.3, 2.3, 2.3, 2.3]}, "guest's distance from the site, Å": 0.0, "largest move of a host atom, Å": 0.16, "strain energy of the fixed cell, eV": 0.02, "atoms around the guest (x y z from it, Å)": "Si -1.42 -1.41 1.42; Si 1.42 -1.42 -1.42; Si 1.42 -1.42 1.42; Si 1.41 1.42 -1.42; Si -1.42 1.42 1.42; Si -1.42 1.42 -1.42; Si 1.42 1.42 1.42; Si -1.42 -1.42 -1.42"}}, "on the Si site": {"solution energy, eV": {"against pure Si": {"r²SCAN": 0.97, "PBEsol": 1.14, "RPBE": 0.85, "optB86b-vdW": 0.94}, "Co-rich": {"r²SCAN": 0.36, "PBEsol": 0.27, "RPBE": 0.23, "optB86b-vdW": 0.27}, "Si-rich": {"r²SCAN": 0.97, "PBEsol": 1.14, "RPBE": 0.85, "optB86b-vdW": 0.94}}, "agreement": "r²SCAN, PBEsol, RPBE and optB86b-vdW put its value against pure Si from 0.85 to 1.14 eV, a spread of 30% of r²SCAN's value.", "in r²SCAN": {"guest's nearest atoms' distances, Å": {"Co": [2.36, 2.36, 2.36, 2.37], "Si": [2.7, 2.7, 2.7, 2.7, 2.7, 2.7]}, "guest's Bader charge, e": -0.69, "guest's Bader volume, Å³": 18.5, "guest's moment, μB": 0.0, "relaxation volume, Å³": 5.5, "those distances in the perfect crystal, Å": {"Co": [2.3, 2.3, 2.3, 2.3], "Si": [2.66, 2.66, 2.66, 2.66, 2.66, 2.66]}, "guest's distance from the site, Å": 0.0, "largest move of a host atom, Å": 0.06, "strain energy of the fixed cell, eV": 0.01, "atoms around the guest (x y z from it, Å)": "Co -1.37 1.36 1.36; Co 1.36 -1.37 1.36; Co 1.36 1.36 -1.37; Co -1.37 -1.37 -1.36; Si 0.00 0.00 -2.70; Si 2.70 0.00 0.00; Si 0.00 2.70 0.00; Si 0.00 -2.70 0.00; Si 0.00 0.00 2.70; Si -2.70 0.00 0.00"}}, "added, as an interstitial": {"solution energy, eV": {"r²SCAN": -0.58, "PBEsol": -0.57, "RPBE": -0.46, "optB86b-vdW": -0.33}, "agreement": "r²SCAN, PBEsol, RPBE and optB86b-vdW put it from -0.58 to -0.33 eV, a spread of 43% of r²SCAN's value.", "in r²SCAN": {"form": "The guest is on a site of Co, 0.04 Å from its centre. An atom of Co (2.6 Å from the guest) lies off the sites, 2.41 Å from an atom of Si.", "guest's nearest atoms' distances, Å": {"Si": [2.47, 2.47, 2.47, 2.47, 2.47, 2.47, 2.47, 2.48], "Co": [2.64]}, "guest's Bader charge, e": -2.32, "guest's Bader volume, Å³": 22.5, "guest's moment, μB": 0.0, "relaxation volume, Å³": 11.8, "atoms around the guest (x y z from it, Å)": "Si -1.33 1.47 -1.47; Si -1.33 -1.47 1.47; Si -1.33 1.47 1.47; Si -1.33 -1.47 -1.47; Si 1.46 1.41 -1.41; Si 1.46 -1.41 1.41; Si 1.46 -1.41 -1.41; Si 1.46 1.42 1.42; Co -2.64 0.00 0.00", "strain energy of the fixed cell, eV": 0.04}}}, "compared": {"Co-rich": {"lowest of these sites": {"r²SCAN": "interstitial", "PBEsol": "interstitial", "RPBE": "interstitial", "optB86b-vdW": "interstitial"}, "each route's highest saddle over the guest on its lowest site, eV": {"as an interstitial": {"r²SCAN": 3.17, "PBEsol": 3.13, "RPBE": 2.74, "optB86b-vdW": 2.84}, "by Si vacancies": {"r²SCAN": 3.82, "PBEsol": 3.53, "RPBE": 3.05, "optB86b-vdW": 3.11}}, "lowest of these routes": {"r²SCAN": "as an interstitial", "PBEsol": "as an interstitial", "RPBE": "as an interstitial", "optB86b-vdW": "as an interstitial"}}, "Si-rich": {"lowest of these sites": {"r²SCAN": "Co site", "PBEsol": "Co site", "RPBE": "Co site", "optB86b-vdW": "Co site"}, "each route's highest saddle over the guest on its lowest site, eV": {"as an interstitial": {"r²SCAN": 4.01, "PBEsol": 4.12, "RPBE": 3.53, "optB86b-vdW": 3.68}, "by Si vacancies": {"r²SCAN": 5.89, "PBEsol": 6.25, "RPBE": 5.08, "optB86b-vdW": 5.3}}, "lowest of these routes": {"r²SCAN": "as an interstitial", "PBEsol": "as an interstitial", "RPBE": "as an interstitial", "optB86b-vdW": "as an interstitial"}}}, "notes_on_the_results": {"doubts": ["The route by Si vacancies has doubts, which its own record lists."]}, "run_times": ["r²SCAN relaxation of the perfect supercell, in our DFT code (192 atoms): 121 s on 16 vCPUs (AMD EPYC).", "r²SCAN single points at the full cutoff, on the fine mesh with a search for lower electronic states, and on the coarse mesh, in our DFT code, 6 runs (192 to 193 atoms): 1,344 to 3,344 s each on 32 vCPUs (AMD EPYC, Intel Xeon).", "single points in PBEsol, RPBE, optB86b-vdW, in our DFT code, 3 runs (192 atoms): 479 to 787 s each on 8 vCPUs (AMD EPYC).", "relaxations of a reference crystal or molecule in each functional, in our DFT code, 8 runs (1 to 8 atoms): 11 to 39 s each on 8 vCPUs (AMD EPYC).", "a search for single sites' forms with the learned potential PET-OMat-S 1.0, which only proposes structures, 2 runs (192 atoms): 117 to 175 s each on 4 vCPUs (AMD EPYC).", "r²SCAN relaxations of one site, in our DFT code, 2 runs (192 atoms): 167 to 207 s each on 8 vCPUs (AMD EPYC).", "a search for forms and paths with the learned potential PET-OMat-S 1.0, which only proposes structures, 2 runs (193 atoms): 7,677 to 8,565 s each on 8 vCPUs (AMD EPYC).", "a stretch of the search for the lowest path, which is many r²SCAN relaxations and elastic bands, in our DFT code, 4 runs (193 atoms): 8 to 3,728 s each on 16 vCPUs (AMD EPYC).", "single points in PBEsol, RPBE, optB86b-vdW, in our DFT code (193 atoms): 9,972 s on 16 vCPUs (Intel Xeon)."]}